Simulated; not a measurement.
{"formula": "LiTlTcCl6", "space_group": "P-31c", "property": "effective masses", "method": {"name": "r²SCAN+rVV10 without spin–orbit coupling or phonons, as the bare bands' conductivity masses, averaged over each edge's carriers at 300 K", "program": "The DFT code and BoltzTraP2 26.3.1"}, "notes": ["A carrier's mass is the harmonic mean over directions.", "The distance to the next band is the least at one k-point, among the states within 0.1 eV of the edge.", "The masses are averaged over magnetic domains.", "Spin–orbit coupling on its heavy atoms can change the masses markedly.", "The moments are held in their order, which a real crystal may have lost at 300 K. Another order, even of nearly the same energy, can halve or double a heavy mass.", "The remaining notes are on the crystal's structure and ground state.", "Without a U, the gap in r²SCAN+rVV10 of a compound with moments on an open d shell can be several times too narrow.", "r²SCAN+rVV10 can choose the wrong magnetic order, or give one to a crystal that really has none."], "caution": "Some of these results are doubtful; see the notes after them.", "structure": {"cell": {"a": 6.356, "c": 13.76}, "sites": [["Li", "2c", "1/3", "2/3", 0.25], ["Tl", "2b", 0, 0, 0], ["Tc", "2d", "2/3", "1/3", 0.25], ["Cl", "12i", 0.0194, 0.3761, 0.6505]], "relaxed_in": "r²SCAN+rVV10", "starting_structure": "a calculated one from the Alexandria database"}, "values": {"electron_mass_mₑ": 8.1, "electron_masses_by_direction_mₑ": {"in the ab plane": 7.9, "along c": 8.8}, "electron_density_of_states_mass_mₑ": 9.4, "effective_density_of_conduction_states_at_300_K_per_cm3": 7.2e+20, "distance_to_the_next_conduction_band_of_its_spin_eV": 0.0, "hole_mass_mₑ": 2.8, "hole_masses_by_direction_mₑ": {"in the ab plane": 3.2, "along c": 2.2}, "hole_density_of_states_mass_mₑ": 3.1, "effective_density_of_valence_states_at_300_K_per_cm3": 1.4e+20, "distance_to_the_next_valence_band_of_its_spin_eV": 0.0}, "ground_state": {"method": "r²SCAN+rVV10", "program": "dft", "energy_above_hull_meV_per_atom": 57, "magnetic_order": "antiferromagnetic"}, "notes_on_the_results": {"notes": ["The magnetic cell is twice as large as the crystal's primitive cell. That folds the bands, so the next band can be the same one, brought from another wavevector."], "on_the_method": {"known_error": "We have no test on magnets or on bands as narrow as its electrons', whose masses depend strongly on the functional, and whose real carriers often hop as small polarons."}}, "run_times": {"this_property": ["r²SCAN+rVV10 single point with band energies, 10 runs (36 atoms, 54 k-points, spin-polarised): from 63 s (bands at 2 k-points) to 7.7 min (bands at 160 k-points) on 16 vCPUs, summing to 41 min.", "BoltzTraP2, band interpolation and Boltzmann transport (36 atoms, 26 bands, 491 irreducible k-points): 13 s on 4 vCPUs (AMD EPYC).", "Together these used 11 vCPU-hours."]}}